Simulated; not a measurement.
{"formula": "CdSiSb2", "space_group": "I-42d", "property": "large polarons", "method": {"name": "r²SCAN+rVV10, by Fröhlich's model and Feynman's solution of it, from the band masses, the Born charges and the vibrations at Γ, with the response to a field in r²SCAN", "program": "dft", "known_error": "In our tests on six simple semiconductors and halides, the electrons' coupling lay within 20% of the value that follows from measurements in five (listed by Devreese, arXiv:cond-mat/0004497) and was half of it in CuCl (whose measured phonon we took from memory), and holes, edges of d or f bands and compounds of Pb, Bi or Po weren't tested."}, "notes": ["Spin–orbit coupling is left out. Where an edge is made of the levels of Sb, other than s levels, it can change that carrier's mass severalfold, and the other values change with the mass.", "Masses are in electron masses, at the polar phonons' energy from each band edge, and α is the Fröhlich coupling. The model leaves out short-range forces, which can trap a carrier whatever its α.", "The remaining notes are on the crystal's structure and ground state.", "Without spin–orbit coupling, a narrow gap in r²SCAN+rVV10 of a compound of Sb, Te, Hg or Tl can be too wide as well as too narrow.", "With spin–orbit coupling a gap in r²SCAN+rVV10 is usually too narrow, so it needn't be nearer the real one than the gap without."], "caution": "Some of these results are doubtful; see the notes after them.", "values": {"electron_frohlich_coupling": 0.038, "electron_polaron_binding_meV": 0.71, "electron_polaron_mass_m_e": 0.052, "hole_frohlich_coupling": 0.065, "hole_polaron_binding_meV": 1.2, "hole_polaron_mass_m_e": 0.13, "mean_longitudinal_polar_phonon_meV": 19}, "structure": {"cell": {"a": 6.318, "c": 11.984}, "sites": [["Cd", "4a", 0, 0, 0], ["Si", "4b", 0, 0, 0.5], ["Sb", "8d", 0.2788, 0.25, 0.125]], "relaxed_in": "r²SCAN+rVV10", "starting_structure": "a calculated one from the Alexandria database"}, "ground_state": {"method": "r²SCAN+rVV10", "program": "dft", "energy_above_hull_meV_per_atom": 79, "magnetic_order": "none"}, "notes_on_the_results": {"notes": ["ε∞ is 14.59 and ε₀ is 16.0, and 1/ε∞ − 1/ε₀, as a mean over directions, is 0.00601. The longitudinal polar modes that screen most lie between 8 and 42 meV. One mean stands for them only roughly.", "Electrons, at Γ: the conductivity mass is 0.051, and α uses ⟨√m⟩² = 0.051. Summed over the polar modes, α is 0.04, and with a mean phonon of 19 meV the length √(ħ/2mω) is 63.4 Å. The polaron is bound by 0.71 meV, and its mass is 0.052.", "Holes, at Γ: the conductivity mass is 0.13, and α uses ⟨√m⟩² = 0.14. Summed over the polar modes, α is 0.07, and with a mean phonon of 19 meV the length √(ħ/2mω) is 37.8 Å. The polaron is bound by 1.2 meV, and its mass is 0.13. With the band's anisotropy, the coupling adds to the polaron's mass, to first order, as α = 0.08 would in a round band. By direction and band, the masses run from about 0.043 to 0.29 or more, so one mass stands for them only roughly.", "Each band within 0.12 eV of an edge is calculated out to 0.4 Å⁻¹ from it, and interpolated smoothly between the calculated directions. The conductivity mass is from the carriers' mean squared speed in those bands, by Boltzmann's weights. Their kT is set to two fifths of the phonons' energy, so that a parabolic band's current would be carried at that energy.", "For the coupling and the range of masses, a band is taken as a parabola in each direction, which understates α and the polaron's mass where it flattens further out. Where it doesn't reach the phonons' energy, the parabola is fitted where it comes nearest to that, and is rough. In the coupling, a split-off band counts by its Boltzmann factor at 300 K, or is left out if it's over 0.04 eV away and flat in some direction. A polaron's mass is the conductivity mass times the factor that Feynman's whole solution gives for the ellipsoid that best fits its band.", "With so narrow a calculated gap, ε∞ and a light band's mass can be far off, and the polarons' values with them."]}, "run_times": {"this_property": ["r²SCAN+rVV10 finite-difference Γ-point phonons with their ground state (8 atoms, 200 k-points): 99 s on 16 vCPUs (AMD EPYC).", "r²SCAN DFPT permittivity and Born charges with their ground state (8 atoms, 200 k-points, further k-points of its own for the field's response): 52 s on 16 vCPUs (AMD EPYC).", "r²SCAN+rVV10 single point with band energies, 2 runs (8 atoms, 5×5×5 k-mesh): 14 s (bands at 5 k-points) and 25 s (bands at 49 k-points) on 4 vCPUs (AMD EPYC).", "Together these used 43 vCPU-minutes."]}}